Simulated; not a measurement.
{"material": "amorphous Hf₇₆Si₁₇Al₇ oxynitride with 50% N", "nominal_atomic_percent": {"Al": 2.72, "Hf": 29.55, "N": 30.56, "O": 30.56, "Si": 6.61}, "how_its_cells_were_made": "The learned potential PET-MAD-S 1.6 cooled 6 melts of about 98 atoms (starting temperature 4400 to 4500 K) at 97 to 99 K/ps, with its pressure corrected to DFT's, to 45% of their starting temperature, and then to 300 K in a few ps. VASP, in r²SCAN+rVV10 without spin, then relaxed each glass's atoms and volume at 0 K. Springs kept the hot anions from pairing. So fast a quench leaves more disorder than a real glass has, and the composition may really crystallise or unmix.", "cell": "Number 5 of 6. One cell's values scatter about the glass's.", "atoms_in_the_cell": {"Al": 3, "Hf": 30, "N": 31, "O": 30, "Si": 6}, "structure": {"method": "A learned potential's quench, last relaxed in r²SCAN+rVV10 by our DFT code.", "cubic_cell_side_angstrom": 10.771, "positions_angstrom": {"Al": [[9.65, 0.07, 5.76], [6.61, 4.52, 7.16], [2.89, 8.94, 8.38]], "Hf": [[9.74, 5.0, 7.52], [8.07, 3.77, 2.53], [4.93, 7.83, 2.66], [2.23, 5.07, 1.69], [4.01, 7.77, 6.04], [3.72, 5.17, 7.67], [0.85, 2.19, 7.67], [7.65, 8.79, 10.5], [7.28, 6.28, 4.79], [9.0, 8.6, 2.74], [10.45, 2.6, 0.19], [4.64, 0.71, 3.07], [2.68, 1.62, 0.28], [5.85, 5.88, 10.59], [4.04, 1.17, 6.4], [7.07, 7.61, 7.53], [1.88, 1.89, 4.02], [8.06, 1.04, 8.21], [0.01, 7.4, 10.49], [1.96, 9.86, 2.05], [6.86, 9.54, 5.0], [0.71, 7.73, 7.18], [0.18, 10.46, 10.16], [1.61, 10.13, 5.39], [4.96, 3.49, 1.54], [9.59, 0.86, 2.97], [5.42, 2.63, 8.93], [7.06, 2.25, 5.37], [7.3, 1.03, 0.81], [1.17, 4.95, 5.05]], "N": [[2.75, 7.14, 7.66], [4.4, 9.34, 9.26], [5.48, 0.82, 7.87], [0.74, 6.11, 3.17], [1.97, 1.4, 6.18], [2.86, 7.85, 2.63], [7.24, 9.61, 8.65], [7.95, 5.69, 6.89], [3.16, 5.07, 5.62], [5.48, 7.9, 0.66], [2.78, 10.76, 3.8], [8.5, 2.33, 4.02], [1.37, 5.95, 0.01], [1.4, 1.22, 9.44], [3.7, 10.38, 1.1], [8.53, 10.12, 1.53], [0.16, 0.8, 4.48], [3.12, 9.75, 6.71], [9.55, 7.13, 1.36], [7.49, 2.85, 7.31], [1.61, 3.46, 0.47], [7.93, 7.99, 5.74], [6.02, 4.22, 5.22], [5.64, 9.03, 6.66], [10.47, 3.84, 9.26], [8.71, 5.49, 3.56], [6.67, 4.64, 1.19], [0.65, 0.78, 1.38], [4.4, 2.49, 10.6], [6.18, 1.94, 2.27], [5.55, 4.73, 8.79]], "O": [[10.66, 9.4, 6.3], [1.17, 9.01, 8.84], [0.98, 8.93, 0.57], [1.4, 3.74, 3.47], [3.88, 2.55, 4.69], [4.09, 4.62, 3.12], [9.99, 1.08, 7.31], [0.42, 8.86, 3.34], [10.74, 6.21, 6.1], [5.39, 9.61, 3.39], [4.11, 2.99, 7.34], [0.18, 3.74, 6.37], [5.33, 6.49, 7.0], [5.2, 6.98, 4.47], [7.12, 1.95, 9.84], [9.92, 4.36, 1.6], [3.29, 2.14, 2.26], [9.53, 8.96, 9.85], [7.22, 7.9, 3.26], [8.81, 10.13, 4.19], [5.61, 0.77, 4.98], [2.15, 4.28, 8.57], [4.02, 5.26, 0.68], [8.88, 2.19, 1.43], [7.87, 0.31, 6.19], [9.4, 1.0, 9.94], [10.38, 6.67, 8.54], [7.35, 6.98, 9.6], [6.18, 10.28, 0.21], [1.91, 7.82, 5.15]], "Si": [[4.34, 4.18, 4.7], [1.48, 7.59, 3.54], [5.6, 9.95, 8.14], [9.93, 5.81, 2.4], [1.22, 4.51, 9.88], [4.77, 9.43, 0.13]]}}, "density": {"method": "The volume that VASP's r²SCAN+rVV10 gave after the learned potential's quench.", "known_error": "It was 4% from the measured density (root mean square) in 45 oxide glasses and dense films.", "g_per_cm3": 8.66}, "thermal_conductivity": {"method": "Calculated by the harmonic theory of Allen and Feldman, in r²SCAN+rVV10 without spin, by our plane-wave PAW DFT code. That relaxed the cell's atoms again at its volume, to 0.003 eV/Å, and found its force constants by perturbation theory, at 500 eV and Γ. They were interpolated to 4×4×4 wavevectors, with the long-ranged forces of the Born charges. A mode's diffusivity sums its couplings to the others by the heat flux, and we gave that sum's delta function a Gaussian's standard deviation of 1.2 meV, which is four spacings of the lower half of the modes. The modes have Bose–Einstein statistics, and the structure is frozen at every temperature. Anharmonicity, the long free paths of sound waves, any electrons' heat and a film's interfaces are left out.", "known_error": "It usually reads low, and it failed its check on films. For about 55 bulk oxide glasses at room temperature, it gave a median 0.8 of the measured value, and 0.65 to 1.1 for eight in ten. About a quarter of those were measured as diffusivities, which we multiplied by our own heat capacities. For 19 oxide and nitride films the median was 0.8 too, but that range was 0.5 to 1.6, and it predicted the changes between one laboratory's films no better than assuming none. In–Zn and In–Ga–Zn oxides read 0.45 to 0.75, and no oxide of Hf or Zr could be checked. Other temperatures are nearly unchecked, and the cold values can be much lower still, as Si₃N₄'s was at 100 K.", "at_300_k_w_per_m_k": 0.73, "along_x_y_and_z_at_300_k_w_per_m_k": [0.696, 0.765, 0.73], "by_temperature_w_per_m_k": {"100 K": 0.35, "150 K": 0.479, "200 K": 0.586, "250 K": 0.668, "300 K": 0.73, "400 K": 0.811, "500 K": 0.858, "600 K": 0.887}}, "dielectric_response": {"method": "Perturbation theory in r²SCAN+rVV10 by our DFT code, on a shifted 2×2×2 mesh, with the ions' part from the harmonic modes at Γ. One soft mode can dominate that part in a cell.", "known_error": "These weren't themselves checked against measurements. In 356 oxide cells both constants were a median 2% above those of a method in VASP, whose static constant erred by about 25% against measured oxides. That one was 1.6 to 1.8 times too high for five of nine films with much La or Zr, and only 0.4 to 0.6 of the four highest measured constants, those of Nb₂O₅, SrTa₂O₆, LaLuO₃ and a bismuth borate.", "electronic_dielectric_constant": 5.46, "static_dielectric_constant": 20.4, "mean_born_charges_e": {"Al": 2.93, "Hf": 4.82, "N": -3.09, "O": -2.59, "Si": 3.4}}, "run_times": ["r²SCAN+rVV10 relaxation, perturbation theory with a field and Allen–Feldman sums in our DFT code (100 atoms): 620 s on 16 vCPUs (AMD EPYC)."]}